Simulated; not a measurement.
{"formula": "CuAl3P2Se2", "space_group": "P-4m2", "property": "point defect", "of": {"defect": "C on P's site"}, "method": {"name": "HSE06 supercell at one k-point, with the atoms held where r²SCAN left them after a search in PBEsol, and corrected for its size", "program": "VASP 6.6.1, with our DFT code for the band gap and the permittivities, and pydefect 0.10.1 for the correction"}, "notes": ["Charges from +1 to −1 were calculated, in a supercell of 64 atoms whose images lie 11.0 Å apart. There, at one mean-value k-point, away from Γ, VASP relaxed eight defect structures with PBEsol, and then, with r²SCAN, the best at each charge that the defect held. A relaxation stops, often at its first step in the second functional, once it is predicted to gain under 4 meV more in the first or 8 meV in the second, and that gain is counted. One that runs out of steps may have up to 50 meV left. The size correction (after Kumagai and Oba) uses a static permittivity of 9.1 to 9.2 by axis.", "Only the nearest neighbours are listed, so longer bonds may be left out.", "A shallow level's depth isn't the hybrid's own, since the model takes its mass and permittivity from the study in r²SCAN.", "The remaining notes are on the crystal's structure and ground state.", "r²SCAN puts Cu's and Ag's filled d levels too high, so such a compound's gap is typically 0.6 to 1.1 eV too narrow, and can close."], "caution": "Some of these results are doubtful; see the notes after them.", "values": {"host_band_gap_eV": 1.91, "stable_charges": [0, -1], "transition_levels": [{"charges": "0/-1", "above_valence_band_eV": 0.18, "below_conduction_band_eV": 1.73, "kind": "shallow acceptor"}]}, "structure": {"cell": {"a": 3.891, "c": 11.126}, "sites": [["Cu", "1a", 0, 0, 0], ["Al", "1d", 0, 0, 0.5], ["Al", "2f", 0.5, 0.5, 0.2558], ["P", "2g", 0, 0.5, 0.3773], ["Se", "2g", 0, 0.5, 0.8731]], "relaxed_in": "r²SCAN", "starting_structure": "a calculated one, made by putting other elements into a structure from the Materials Project or the Crystallography Open Database and relaxing it with the learned potential PET-OMat"}, "ground_state": {"method": "r²SCAN", "program": "our DFT code", "energy_above_hull_meV_per_atom": 6, "magnetic_order": "none"}, "notes_on_the_results": {"notes": ["VASP then ran HSE06 on two of the defect's structures and on the perfect cell, with the atoms held. Those are the states that were stable in r²SCAN or might become so, and the hybrid hasn't tested any other charge. The valence-band top is the perfect cell's highest level, moved by r²SCAN's step from its k-point to the true top, and the gap of 1.9 eV is HSE06's by our DFT code.", "As the Fermi level rises through the gap, the defect's charge goes from 0 to −1. (0/−1) is shallow: no deeper state of its hole was found, and a hydrogen-like model with a calculated band mass of 1.1 free-electron masses binds it by roughly 0.18 eV. No positive state was found to be stable in the gap.", "Counting from the valence-band top, the study from r²SCAN's energies, in the same gap, has (0/−1) shallow, about 0.18 eV from the valence-band top by a hydrogen-like model.", "At a charge of −1, it has 4 Al at 2.00 Å, where P had 4 Al at 2.37 Å.", "In HSE06 some of the charge is in a band at a charge of 0, so that state is left out.", "These further numbers aren't settled. A state at a charge of 0 isn't counted, since some of the charge is in a band. If it is counted, then by HSE06's own states, at 0 and −1, (0/−1) lies 0.21 eV above the valence-band top. The energy of so spread a hole depends on the cell. At its one k-point, the perfect crystal's highest filled level lies 0.06 eV below the valence-band top, and the hole gains up to 0.10 eV by exchange with itself."], "on_the_method": {"known_error": "Only two deep acceptors' levels were checked, which were 0.06 and 0.13 eV deeper than measured."}}, "run_times": {"this_property": ["Our DFT code, r²SCAN single point (8 atoms, 50 k-points): 7 s on 4 vCPUs (AMD EPYC).", "Our DFT code, HSE06 single point with band energies (8 atoms, 147 k-points, bands at 3 k-points): 71 s on 16 vCPUs (AMD EPYC).", "Our DFT code, r²SCAN single point with band energies (8 atoms, 128 k-points, bands at 4 k-points): 8 s on 4 vCPUs (AMD EPYC).", "Our DFT code, r²SCAN DFPT Γ-point phonons, permittivity and Born charges with their ground state (8 atoms, 128 k-points, further k-points of its own for the field's response): 35 s on 16 vCPUs (AMD EPYC).", "pydefect, finite-size charge corrections, 8 runs: 2 to 3 s each on 4 vCPUs (AMD EPYC), summing to 17 s.", "Its runs, timed or not, include those on the perfect crystal, and the semilocal search for the defect's structures."]}}